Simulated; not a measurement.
{"formula": "Cr2FeNi", "space_group": "Pmmm", "property": "relaxed structure and formation energy", "method": {"name": "r²SCAN", "program": "dft", "known_error": "On magnetic metals in our tests, it missed measured formation enthalpies by 0.08 eV per atom and volumes by 2% on average. Its competing phases and elements may have used any of our builds. Put on one zero, their energies agreed within 0.13 meV per atom in nine of ten, but about one magnetic run in fifty ended in another state."}, "notes": ["A learned potential took the relaxation's first steps, and DFT finished it. No distortion of lower symmetry was looked for, except any that an order of spins or orbitals brings, so the crystal may be unstable against one.", "The hull is built from a list of measured and predicted phases of these elements, in the same method. Most of those were relaxed by a learned potential and then loosely by DFT, which in a few left the potential's cell as it was.", "In our tests the cohesive energies of 22 transition metals missed by 0.4 eV per atom on average, and a compound carries its elements' errors in proportion.", "The states at the Fermi level are averaged over about 0.1 eV.", "A label such as Cr1 counts that element's sites, in the structure's order.", "The formation energy is relative to antiferromagnetic bcc Cr, ferromagnetic bcc Fe and ferromagnetic fcc Ni.", "Our list of phases has no other structure of this formula, so none was compared.", "r²SCAN puts the magnetic metals Cr, Fe and Co too low in energy beside many of their compounds, so one that has been made can seem unstable, most of all where that element is among its competing phases. In our tests, the formation energies of CoSb, Co₂P, Zr₂Co, HfCo₂, FeGe, FeSi and Cr₃Si lay about 0.1 to 0.2 eV per atom above measured ones, but those of Pt's alloys with Cr or Fe (CrPt₃, FePt, FePt₃ and Fe₃Pt) lay about as far below.", "r²SCAN can give a metal moments that are too large, or that the real one lacks, and can choose the wrong order.", "r²SCAN's large moments on Cr made several metals' volumes over 5% too large in our tests."], "values": {"formation_energy_eV_per_atom": 0.126, "energy_above_hull_meV_per_atom": 178, "cohesive_energy_eV_per_atom": 3.95, "band_gap_eV": 0.0, "states_at_fermi_level_per_eV_per_atom": 0.59, "unenhanced_sommerfeld_coefficient_mJ_per_K2_per_mol_of_atoms": 1.39, "density_g_per_cm3": 7.31, "volume_Å3_per_atom": 12.41, "magnetic_order": "ferrimagnetic", "kind_of_order_is_decided_in_this_method": true, "net_moment_μB_per_formula_unit": 3.63, "dimensions_of_bonding": 3, "is_polar": false, "nearest_neighbours_Å": {"Cr–Cr": 2.52, "Fe–Ni": 2.52}, "neighbours": {"Cr1": "4 Cr at 2.52 Å, 4 Fe at 2.59 Å and 4 Ni at 2.72 Å [cuboctahedron]", "Cr2": "4 Cr at 2.52 Å, 4 Ni at 2.59 Å and 4 Fe at 2.72 Å [cuboctahedron]", "Fe": "4 Ni at 2.52 Å and 8 Cr (4 at 2.59 and 4 at 2.72 Å) [cuboctahedron]", "Ni": "4 Fe at 2.52 Å and 8 Cr (4 at 2.59 and 4 at 2.72 Å) [cuboctahedron]"}, "shortest_distances_of_other_pairs_Å": {"Fe–Fe": 3.37, "Ni–Ni": 3.37}, "lowest_mixture_of_other_formulas": [{"formula": "FeNi", "space_group": "P4/mmm", "share_of_atoms": 0.5, "formation_energy_eV_per_atom": -0.105, "structure_is_from": "the Materials Project"}, {"formula": "Cr", "share_of_atoms": 0.5}], "energy_above_that_mixture_meV_per_atom": 178}, "structure": {"cell": {"a": 3.367, "b": 3.738, "c": 3.943}, "sites": [["Cr", "1a", 0, 0, 0], ["Cr", "1f", 0.5, 0.5, 0], ["Fe", "1d", 0.5, 0, 0.5], ["Ni", "1g", 0, 0.5, 0.5]], "relaxed_in": "r²SCAN", "before_relaxation": {"source": "a calculated one from the Alexandria database", "space_group": "P4/mmm", "cell": {"a": 3.509, "c": 3.577}, "sites": [["Cr", "2e", 0, 0.5, 0.5], ["Fe", "1a", 0, 0, 0], ["Ni", "1c", 0.5, 0.5, 0]]}}, "notes_on_the_results": {"notes": ["The crystal's relaxation began in space group P4/mmm with 4 atoms in the primitive cell, and didn't keep that symmetry."]}, "run_times": {"relaxation_and_ground_state": ["The learned potential PET-OMat, first guess at the structure, which DFT may not use (4 atoms): 11 s on 4 vCPUs (AMD EPYC).", "r²SCAN single point, 6 runs (4 atoms, spin-polarised): from 22 s (200 k-points) to 36 s (600 k-points, light settings) on 4 vCPUs (AMD EPYC), summing to 3.1 min.", "r²SCAN relaxation (4 atoms, 864 k-points, spin-polarised, 5 steps): 10 s on 4 vCPUs (AMD EPYC).", "r²SCAN relaxation, 13 runs (spin-polarised): from 6 s (4 atoms, 784 k-points, 4 steps) to 58 s (8 atoms, 7×7×7 k-mesh, 8 steps) on 16 vCPUs, summing to 3.1 min.", "r²SCAN single point, 29 runs (light settings): from 3 s (4 atoms, 686 k-points) to 16 s (8 atoms, 360 k-points, spin-polarised) on 4 vCPUs (AMD EPYC), summing to 3.4 min.", "r²SCAN single point with band energies (4 atoms, 4,032 k-points, bands at 660 k-points, spin-polarised): 20 s on 16 vCPUs (Intel Xeon).", "Together these used 83 vCPU-minutes."]}}